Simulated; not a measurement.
{"formula": "BaC2O4·2H2O", "space_group": "P2_1/c", "property": "phonon spectrum", "method": {"name": "harmonic phonons by finite displacements in r²SCAN+rVV10", "program": "The DFT code for the forces and phonopy 4.13 for the interpolation, with our own scripts for the force constants and sums", "known_error": "In our tests of r²SCAN on insulators without moments, the highest optical frequency at Γ, without any longitudinal shift, was typically 1.3% from the measured one (91 crystals) and the entropy at 298 K 1.2% (62), with nine in ten within about 6 and 4%, but one soft polar mode was 30% too low."}, "notes": ["The force constants are from frozen waves at 8 distinct wavevectors, on a superlattice that is at least 13 Å across.", "The LO–TO splitting is from Born charges and ε∞ found by perturbation theory with r²SCAN.", "The optical frequencies at Γ are without the shift of the longitudinal modes.", "The sums over the modes are given whether or not the crystal survives to each temperature, and leave out anharmonicity and thermal expansion.", "An instability between the calculated wavevectors could be missed, as could a weak one to a uniform strain.", "The Debye temperature is that of a Debye spectrum with the same mean frequency, and can lie far from the usual one, which rests on the sound waves.", "The dispersion's lines are in the reciprocal axes of the conventional cell, and run from Γ up to the wave that doubles the primitive cell. A point with * is interpolated, which is least sure for the lowest branches, and can make a real mode imaginary. At ζ = 0 the longitudinal modes have their shift for that direction. Only the lowest and the highest modes are listed, and … stands for the rest.", "Wavevectors q are in the reciprocal axes of the conventional cell.", "The remaining notes are on the crystal's structure and ground state.", "The gap in r²SCAN+rVV10 is typically 20 to 30% too narrow, by our tests."], "structure": {"cell": {"a": 7.394, "b": 11.011, "c": 6.994, "beta": 105.9}, "sites": [["Ba", "4e", 0.1941, 0.0093, 0.2888], ["H", "4e", 0.2522, 0.2175, 0.9022], ["H", "4e", 0.3632, 0.5227, 0.2747], ["H", "4e", 0.4058, 0.1109, 0.7366], ["H", "4e", 0.4643, 0.242, 0.4653], ["C", "4e", 0.0378, 0.7469, 0.4894], ["C", "4e", 0.2086, 0.6994, 0.4206], ["O", "4e", 0.0125, 0.6412, 0.9954], ["O", "4e", 0.0615, 0.1652, 0.9622], ["O", "4e", 0.2296, 0.5862, 0.4241], ["O", "4e", 0.3107, 0.7237, 0.8687], ["O", "4e", 0.353, 0.2524, 0.8508], ["O", "4e", 0.4199, 0.028, 0.6902]], "relaxed_in": "r²SCAN+rVV10", "starting_structure": "a calculated one from the Materials Project"}, "values": {"has_imaginary_modes": false, "highest_frequency_cm-1": 3491, "optical_frequencies_at_gamma_cm-1": [49, 59, 63, 68, 79, 81, 86, 87, 88, 90, 96, 103, 106, 107, 111, 111, 123, 123, 123, 135, 139, 143, 146, 146, 148, 153, 155, 164, 164, 167, 169, 175, 177, 180, 181, 184, 190, 190, 194, 195, 198, 200, 200, 207, 208, 209, 211, 217, 218, 222, 228, 232, 245, 258, 258, 261, 262, 279, 281, 286, 289, 371, 373, 373, 375, 487, 488, 493, 493, 496, 496, 516, 517, 575, 579, 582, 586, 588, 588, 592, 603, 623, 627, 646, 667, 707, 711, 735, 743, 752, 755, 763, 764, 793, 795, 805, 819, 854, 858, 872, 872, 875, 875, 881, 881, 892, 914, 925, 935, 966, 967, 978, 980, 1332, 1332, 1334, 1336, 1442, 1444, 1445, 1447, 1599, 1600, 1601, 1603, 1621, 1628, 1631, 1639, 1641, 1648, 1651, 1688, 1694, 1701, 1702, 1716, 3233, 3234, 3234, 3234, 3345, 3345, 3346, 3353, 3391, 3392, 3401, 3405, 3462, 3464, 3466, 3466], "highest_longitudinal_frequency_at_gamma_cm-1": 3491, "frequencies_at_zone_boundary_cm-1": {"q = (0, 1/2, 0)": [30, 30, 38, 38, 69, 69, 73, 73, 79, 79, 89, 89, 96, 96, 100, 100, 105, 105, 114, 114, 124, 124, 133, 133, 144, 144, 151, 151, 155, 155, 157, 157, 173, 173, 176, 176, 185, 185, 189, 189, 190, 190, 197, 197, 202, 202, 204, 204, 215, 215, 226, 226, 230, 230, 241, 241, 259, 259, 261, 261, 280, 280, 289, 289, 371, 371, 376, 376, 488, 488, 493, 493, 496, 496, 517, 517, 578, 578, 585, 585, 588, 588, 592, 592, 628, 628, 660, 660, 709, 709, 739, 739, 753, 753, 763, 763, 795, 795, 812, 812, 857, 857, 872, 872, 876, 876, 880, 880, 906, 906, 932, 932, 966, 966, 981, 981, 1332, 1332, 1336, 1336, 1443, 1443, 1447, 1447, 1599, 1599, 1603, 1603, 1623, 1623, 1641, 1641, 1650, 1650, 1689, 1689, 1702, 1702, 1716, 1716, 3234, 3234, 3234, 3234, 3345, 3345, 3353, 3353, 3395, 3395, 3410, 3410, 3464, 3464, 3467, 3467], "q = (1/2, 0, 0)": [34, 45, 54, 63, 64, 71, 73, 78, 79, 92, 92, 94, 94, 98, 106, 111, 111, 111, 113, 120, 126, 128, 135, 139, 144, 144, 145, 151, 155, 158, 160, 161, 166, 166, 177, 179, 179, 181, 183, 185, 188, 189, 190, 196, 197, 204, 206, 211, 211, 217, 218, 223, 224, 228, 236, 252, 262, 262, 269, 270, 276, 280, 283, 287, 369, 371, 372, 372, 488, 491, 493, 494, 497, 498, 506, 507, 581, 582, 585, 589, 589, 590, 590, 612, 622, 636, 646, 668, 706, 715, 737, 742, 760, 760, 768, 778, 796, 802, 810, 819, 846, 856, 867, 868, 868, 873, 874, 879, 910, 922, 940, 941, 963, 968, 975, 978, 1332, 1336, 1336, 1352, 1443, 1444, 1445, 1447, 1605, 1607, 1607, 1613, 1613, 1618, 1627, 1629, 1644, 1650, 1654, 1682, 1695, 1697, 1702, 1710, 3234, 3236, 3239, 3255, 3344, 3346, 3349, 3354, 3393, 3394, 3401, 3414, 3462, 3465, 3472, 3491], "q = (0, 1/2, 1/2)": [44, 44, 56, 56, 64, 64, 76, 76, 82, 82, 87, 87, 100, 100, 101, 101, 111, 111, 112, 112, 128, 128, 139, 139, 148, 148, 155, 155, 158, 158, 161, 161, 168, 168, 170, 170, 174, 174, 183, 183, 189, 189, 199, 199, 202, 202, 206, 206, 214, 214, 216, 216, 229, 229, 238, 238, 261, 261, 262, 262, 284, 284, 285, 285, 371, 371, 375, 375, 493, 493, 496, 496, 507, 507, 510, 510, 583, 583, 584, 584, 586, 586, 591, 591, 641, 641, 652, 652, 719, 719, 725, 725, 753, 753, 763, 763, 797, 797, 812, 812, 864, 864, 865, 865, 876, 876, 880, 880, 909, 909, 923, 923, 973, 973, 976, 976, 1333, 1333, 1336, 1336, 1444, 1444, 1445, 1445, 1607, 1607, 1611, 1611, 1627, 1627, 1632, 1632, 1649, 1649, 1654, 1654, 1699, 1699, 1703, 1703, 3235, 3235, 3235, 3235, 3344, 3344, 3358, 3358, 3391, 3391, 3403, 3403, 3464, 3464, 3469, 3469], "q = (0, 0, 1/2)": [46, 46, 57, 57, 67, 67, 76, 76, 79, 79, 89, 89, 93, 93, 102, 102, 105, 105, 116, 116, 130, 130, 142, 142, 149, 149, 151, 151, 160, 160, 164, 164, 167, 167, 169, 169, 175, 175, 184, 184, 193, 193, 199, 199, 202, 202, 204, 204, 209, 209, 211, 211, 230, 230, 242, 242, 258, 258, 262, 262, 283, 283, 287, 287, 370, 370, 377, 377, 492, 492, 497, 497, 504, 504, 514, 514, 577, 577, 587, 587, 589, 589, 594, 594, 638, 638, 650, 650, 720, 720, 724, 724, 753, 753, 763, 763, 798, 798, 812, 812, 864, 864, 865, 865, 876, 876, 881, 881, 908, 908, 924, 924, 973, 973, 975, 975, 1332, 1332, 1336, 1336, 1444, 1444, 1446, 1446, 1606, 1606, 1612, 1612, 1617, 1617, 1634, 1634, 1646, 1646, 1660, 1660, 1698, 1698, 1704, 1704, 3235, 3235, 3236, 3236, 3344, 3344, 3359, 3359, 3391, 3391, 3400, 3400, 3465, 3465, 3468, 3468], "q = (1/2, 1/2, 1/2)": [46, 46, 60, 60, 63, 63, 77, 77, 84, 84, 85, 85, 104, 104, 108, 108, 110, 110, 113, 113, 123, 123, 127, 127, 144, 144, 148, 148, 159, 159, 160, 160, 167, 167, 171, 171, 185, 185, 186, 186, 193, 193, 200, 200, 204, 204, 206, 206, 211, 211, 221, 221, 223, 223, 246, 246, 262, 262, 264, 264, 273, 273, 291, 291, 369, 369, 373, 373, 491, 491, 496, 496, 500, 500, 500, 500, 585, 585, 588, 588, 590, 590, 594, 594, 646, 646, 649, 649, 718, 718, 722, 722, 761, 761, 774, 774, 797, 797, 812, 812, 859, 859, 862, 862, 872, 872, 874, 874, 919, 919, 930, 930, 971, 971, 974, 974, 1335, 1335, 1341, 1341, 1444, 1444, 1445, 1445, 1606, 1606, 1611, 1611, 1627, 1627, 1631, 1631, 1649, 1649, 1649, 1649, 1697, 1697, 1707, 1707, 3239, 3239, 3240, 3240, 3341, 3341, 3364, 3364, 3393, 3393, 3406, 3406, 3466, 3466, 3469, 3469], "q = (1/2, 0, 1/2)": [47, 47, 54, 54, 67, 67, 76, 76, 86, 86, 90, 90, 96, 96, 100, 100, 110, 110, 117, 117, 124, 124, 127, 127, 150, 150, 150, 150, 157, 157, 161, 161, 166, 166, 173, 173, 182, 182, 186, 186, 195, 195, 198, 198, 202, 202, 203, 203, 214, 214, 222, 222, 224, 224, 246, 246, 261, 261, 264, 264, 271, 271, 292, 292, 369, 369, 374, 374, 492, 492, 495, 495, 500, 500, 501, 501, 581, 581, 586, 586, 589, 589, 603, 603, 637, 637, 654, 654, 719, 719, 721, 721, 760, 760, 774, 774, 797, 797, 813, 813, 859, 859, 862, 862, 871, 871, 875, 875, 918, 918, 930, 930, 971, 971, 974, 974, 1334, 1334, 1343, 1343, 1444, 1444, 1445, 1445, 1601, 1601, 1616, 1616, 1621, 1621, 1632, 1632, 1645, 1645, 1654, 1654, 1695, 1695, 1708, 1708, 3236, 3236, 3244, 3244, 3341, 3341, 3365, 3365, 3395, 3395, 3401, 3401, 3466, 3466, 3470, 3470], "q = (1/2, 1/2, 0)": [53, 53, 58, 58, 68, 68, 77, 77, 79, 79, 89, 89, 102, 102, 105, 105, 111, 111, 117, 117, 128, 128, 135, 135, 145, 145, 148, 148, 151, 151, 160, 160, 166, 166, 177, 177, 181, 181, 184, 184, 190, 190, 192, 192, 204, 204, 207, 207, 217, 217, 220, 220, 226, 226, 244, 244, 262, 262, 271, 271, 277, 277, 284, 284, 369, 369, 374, 374, 489, 489, 493, 493, 498, 498, 506, 506, 584, 584, 586, 586, 590, 590, 594, 594, 633, 633, 657, 657, 710, 710, 740, 740, 759, 759, 774, 774, 802, 802, 808, 808, 853, 853, 868, 868, 869, 869, 876, 876, 915, 915, 940, 940, 965, 965, 978, 978, 1333, 1333, 1344, 1344, 1443, 1443, 1446, 1446, 1608, 1608, 1612, 1612, 1617, 1617, 1626, 1626, 1648, 1648, 1672, 1672, 1697, 1697, 1705, 1705, 3235, 3235, 3244, 3244, 3345, 3345, 3351, 3351, 3396, 3396, 3407, 3407, 3463, 3463, 3480, 3480]}, "dispersion_cm-1": {"(ζ, 0, 0)": {"ζ = 0": [0, 0, 0, 49, 59, 63, 68, 79, 81, 86, 88, 90, 96, 103, 106, 106, 107, "…", 3416, 3462, 3464, 3465, 3491], "ζ = 1/4*": [22, 28, 47, 51, 61, 68, 76, 77, 81, 86, 88, 93, 99, 100, 102, "…", 3415, 3462, 3465, 3468, 3491], "ζ = 1/2": [34, 45, 54, 63, 64, 71, 73, 78, 79, 92, 92, 94, 94, 98, 106, "…", 3414, 3462, 3465, 3472, 3491]}, "(0, ζ, 0)": {"ζ = 0": [0, 0, 0, 49, 59, 63, 68, 79, 81, 86, 87, 88, 90, 96, 103, 106, 107, "…", 3412, 3464, 3465, 3466, 3468], "ζ = 1/4*": [15, 20, 41, 43, 53, 65, 70, 78, 78, 85, 86, 90, 92, 99, 101, "…", 3412, 3464, 3465, 3466, 3467], "ζ = 1/2": [30, 30, 38, 38, 69, 69, 73, 73, 79, 79, 89, 89, 96, 96, 100, 100, 105, 105, 114, 114, 124, 124, 133, 133, 144, 144, 151, 151, 155, 155, "…", 3353, 3353, 3395, 3395, 3410, 3410, 3464, 3464, 3467, 3467]}, "(0, 0, ζ)": {"ζ = 0": [0, 0, 0, 49, 59, 63, 68, 79, 81, 86, 88, 90, 92, 96, 103, 106, 107, "…", 3408, 3462, 3464, 3465, 3470], "ζ = 1/4*": [27, 28, 51, 51, 65, 69, 70, 77, 78, 83, 83, 90, 92, 93, 100, 106, "…", 3405, 3463, 3465, 3466, 3469], "ζ = 1/2": [45, 45, 57, 57, 67, 67, 76, 76, 79, 79, 89, 89, 93, 93, 102, 102, 105, 105, 116, 116, 130, 130, 142, 142, 149, 149, 151, 151, 160, 160, "…", 3359, 3359, 3391, 3391, 3400, 3400, 3465, 3465, 3468, 3468]}}, "density_of_states": {"bin_width_cm-1": 200, "percent_of_modes": [28, 15, 10, 9, 12, 0, 3, 3, 10, 0, 0, 0, 0, 0, 0, 0, 6, 4]}, "mean_frequency_cm-1": 886, "mean_frequency_by_element_cm-1": {"Ba": 100, "H": 1696, "C": 961, "O": 451}, "debye_temperature_of_the_mean_frequency_K": 1699, "widest_gap_cm-1": 1515, "branch_groups": [{"branches": 64, "range_cm-1": [0, 297], "kinetic_energy_percent": {"O": 71, "Ba": 19}}, {"branches": 4, "range_cm-1": [369, 377], "kinetic_energy_percent": {"O": 94}}, {"branches": 8, "range_cm-1": [486, 518], "kinetic_energy_percent": {"O": 59, "C": 38}}, {"branches": 8, "range_cm-1": [575, 612], "kinetic_energy_percent": {"H": 46, "O": 44, "C": 10}}, {"branches": 4, "range_cm-1": [622, 668], "kinetic_energy_percent": {"H": 92}}, {"branches": 4, "range_cm-1": [706, 743], "kinetic_energy_percent": {"H": 91}}, {"branches": 4, "range_cm-1": [752, 778], "kinetic_energy_percent": {"O": 61, "C": 23, "H": 16}}, {"branches": 4, "range_cm-1": [793, 820], "kinetic_energy_percent": {"H": 91}}, {"branches": 8, "range_cm-1": [846, 882], "kinetic_energy_percent": {"C": 52, "O": 32, "H": 16}}, {"branches": 4, "range_cm-1": [892, 942], "kinetic_energy_percent": {"H": 74, "O": 16}}, {"branches": 4, "range_cm-1": [963, 984], "kinetic_energy_percent": {"H": 84, "O": 13}}, {"branches": 4, "range_cm-1": [1332, 1357], "kinetic_energy_percent": {"O": 55, "C": 45}}, {"branches": 4, "range_cm-1": [1442, 1447], "kinetic_energy_percent": {"C": 63, "O": 37}}, {"branches": 16, "range_cm-1": [1599, 1718], "kinetic_energy_percent": {"H": 47, "C": 36, "O": 17}}, {"branches": 4, "range_cm-1": [3233, 3264], "kinetic_energy_percent": {"H": 94}}, {"branches": 4, "range_cm-1": [3341, 3378], "kinetic_energy_percent": {"H": 94}}, {"branches": 4, "range_cm-1": [3391, 3416], "kinetic_energy_percent": {"H": 94}}, {"branches": 4, "range_cm-1": [3462, 3491], "kinetic_energy_percent": {"H": 94}}], "zero_point_energy_meV_per_atom": 164.7, "vibrational_free_energy_meV_per_atom": {"50 K": 164, "100 K": 163, "200 K": 155, "298 K": 141, "600 K": 73, "1000 K": -59}, "vibrational_entropy_J_per_K_mol_atoms": {"50 K": 1.5, "100 K": 4.9, "200 K": 10.9, "298 K": 15.7, "600 K": 26.7, "1000 K": 36.7}, "isochoric_heat_capacity_J_per_K_mol_atoms": {"50 K": 3.0, "100 K": 6.8, "200 K": 10.8, "298 K": 13.4, "600 K": 18.0, "1000 K": 20.8}, "isochoric_specific_heat_at_298_K_J_per_g_K": 0.666, "mean_on_site_force_constant_N_per_m": {"Ba": 107, "H": 254, "C": 863, "O": 451}, "rms_displacement_along_one_axis_at_298_K_Å": {"Ba": 0.106, "H": 0.178, "C": 0.109, "O": 0.136}, "rms_displacement_along_one_axis_at_0_K_Å": {"Ba": 0.04, "H": 0.136, "C": 0.057, "O": 0.071}, "rms_displacement_by_axis_at_298_K_Å": {"Ba": {"a": 0.117, "b": 0.094, "c": 0.106}, "H": {"a": 0.172, "b": 0.172, "c": 0.188}, "C": {"a": 0.115, "b": 0.101, "c": 0.109}, "O": {"a": 0.132, "b": 0.123, "c": 0.144}}}, "ground_state": {"method": "r²SCAN+rVV10", "program": "dft", "energy_above_hull_meV_per_atom": 29, "magnetic_order": "none"}, "notes_on_the_results": {"notes": ["The zone's boundary is listed only where a wave doubles the cell. The softest mode there has 57% of its kinetic energy on Ba and 35% on O."]}, "run_times": {"this_property": ["r²SCAN+rVV10 single point, 352 runs: from 7 s (52 atoms, 24 k-points) to 47 s (104 atoms, 12 k-points) on 16 vCPUs, summing to 1.9 h.", "r²SCAN DFPT permittivity and Born charges with their ground state (52 atoms, 20 k-points, further k-points of its own for the field's response): 27 s on 16 vCPUs (AMD EPYC).", "phonopy, phonon spectrum and thermal properties from given force constants (52 atoms): 47 s on 4 vCPUs (Intel Xeon).", "phonopy, phonon density of states from given force constants (52 atoms): 6 s on 4 vCPUs (Intel Xeon).", "phonopy, phonon dispersion from given force constants (52 atoms): 3 s on 4 vCPUs (Intel Xeon).", "Together these used 30 vCPU-hours."]}}